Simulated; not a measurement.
{"formula": "SrMg2Sn2O7", "space_group": "I4/mmm", "property": "orbital make-up of the electronic states", "method": {"name": "r²SCAN, with Löwdin's projections of the states", "program": "our DFT code", "known_error": "In our tests on 61 crystals, our DFT code and VASP agreed within 0.05 eV on a centre and 1 point on a share nine times in ten, but another choice of orbitals often changes a share by 10 to 60% of itself, and typically moves a centre by 0.1 eV, or by 0.3 for an early metal's d and 0.7 for a metal's p."}, "notes": ["Our DFT code projects the states on free atoms' orbitals, made orthogonal by Löwdin's method, and our own script averages over energy, so counts and shares are approximate.", "A shell's centre is the mean energy of the middle 80% of its filled states, over all its element's atoms, and its marks are the means around their 10% and 90% points. Its count includes its share of the bonds, so a formally empty shell has one too.", "What a shell has below the lowest energy that is counted, as in the 2s bands of N, O and F, is left out, so its count can be short.", "Energies are from the valence-band top, and states are counted down to −12 eV, or −17 for Sn 5s. A shell may have gaps between its marks, so its centre is a mean and needn't be a level. Weight in a distant band can pull a mark far out, and the centre too.", "The shares of the highest filled and the lowest empty state are means over any states that are degenerate with them. Those within 0.3 eV can differ, since a flatter band nearby can outweigh that state.", "The rest of the states lies in shells that aren't named, such as most elements' outer s, or in no orbital, as between the atoms. At the lowest empty state it is so large that the named shells are a poor description. Most metals' empty p shells aren't projected on, so their neighbours' counts and shares take in part of that weight.", "The empty d shell of Sr is projected on for the shares, and not for the counts.", "The d shell of Sr is wide enough to take in part of the neighbours' states, so its weight in the filled states can be too high.", "These states are calculated without spin–orbit coupling, which would split Sn 5p.", "The remaining notes are on the crystal's structure and ground state.", "The gap of an oxide of Zn, Cd, In or tetravalent Sn in r²SCAN is often half the real one."], "structure": {"cell": {"a": 4.111, "c": 17.106}, "sites": [["Sr", "2a", 0, 0, 0], ["Mg", "4d", 0, 0.5, 0.25], ["Sn", "4e", 0, 0, 0.3837], ["O", "2b", 0, 0, 0.5], ["O", "4e", 0, 0, 0.2637], ["O", "8g", 0, 0.5, 0.1201]], "relaxed_in": "r²SCAN", "starting_structure": "a calculated one from the Alexandria database"}, "values": {"filled_shells": {"Sn 5s": {"electrons_per_atom": 0.6, "centre_eV": -6.98, "lower_mark_eV": -8.8, "upper_mark_eV": -4.7}, "Sn 5p": {"electrons_per_atom": 0.9, "centre_eV": -4.24, "lower_mark_eV": -6.1, "upper_mark_eV": -2.3}, "O 2p": {"electrons_per_atom": 5.2, "centre_eV": -2.44, "lower_mark_eV": -5.2, "upper_mark_eV": -0.9}}, "shares_within_0.3_eV_of_the_valence_band_top_percent": {"O 2p": 98, "Sr 4d": 1, "the rest": 1}, "shares_within_0.3_eV_of_the_conduction_band_bottom_percent": {"Sn 5s": 46, "O 2p": 15, "Sn 5p": 1, "the rest": 38}, "shares_of_the_highest_filled_state_percent": {"O 2p": 99, "the rest": 1}, "shares_of_the_lowest_empty_state_percent": {"Sn 5s": 46, "O 2p": 12, "the rest": 42}}, "ground_state": {"method": "r²SCAN", "program": "our DFT code", "energy_above_hull_meV_per_atom": 68, "magnetic_order": "none"}, "run_times": {"this_property": ["Our DFT code, r²SCAN single point with density of states, 2 runs (12 atoms, 7×7×7 k-mesh, 14×14×14 k-mesh for the density of states): 13 to 18 s each on 16 vCPUs (AMD EPYC).", "Of these, the runs added for the analysis of the shells (methods run: r²SCAN) used 4.8 vCPU-minutes.", "Of these, the runs added for the analysis of the band edges (methods run: r²SCAN) used 3.5 vCPU-minutes.", "A calculation may also rest on runs that weren't added for it."]}}